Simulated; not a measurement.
{"formula": "Ca2Ni4GeSi3", "space_group": "P-4m2", "property": "relaxed structure and formation energy", "method": {"name": "r²SCAN", "program": "dft", "known_error": "On alloys and other crystals with few anions or none in our tests, it missed measured formation enthalpies by 0.05 eV per atom and volumes by 1.5% on average. Its competing phases and elements may have used any of our builds. Put on one zero, their energies agreed within 0.13 meV per atom in nine of ten, but about one magnetic run in fifty ended in another state."}, "notes": ["A learned potential took the relaxation's first steps, and DFT finished it. No distortion of lower symmetry was looked for, except any that an order of spins or orbitals brings, so the crystal may be unstable against one.", "The hull is built from a list of measured and predicted phases of these elements, in the same method. Most of those were relaxed by a learned potential and then loosely by DFT, which in a few left the potential's cell as it was.", "In our tests the cohesive energies of 22 transition metals missed by 0.4 eV per atom on average, and a compound carries its elements' errors in proportion.", "The states at the Fermi level are averaged over about 0.1 eV.", "A label such as Ni1 counts that element's sites, in the structure's order.", "Our list of phases has no other structure of this formula, so none was compared."], "structure": {"cell": {"a": 3.989, "c": 9.566}, "sites": [["Ca", "2g", 0, 0.5, 0.2485], ["Ni", "1a", 0, 0, 0], ["Ni", "1b", 0.5, 0.5, 0], ["Ni", "2g", 0, 0.5, 0.6322], ["Ge", "1c", 0.5, 0.5, 0.5], ["Si", "1d", 0, 0, 0.5], ["Si", "2g", 0, 0.5, 0.8778]], "relaxed_in": "r²SCAN", "before_relaxation": {"source": "a calculated one from the Alexandria database", "space_group": "P-4m2", "cell": {"a": 4.01, "c": 9.7}, "sites": [["Ca", "2g", 0, 0.5, 0.2485], ["Ni", "1a", 0, 0, 0], ["Ni", "1b", 0.5, 0.5, 0], ["Ni", "2g", 0, 0.5, 0.6341], ["Ge", "1c", 0.5, 0.5, 0.5], ["Si", "1d", 0, 0, 0.5], ["Si", "2g", 0, 0.5, 0.8777]]}}, "values": {"formation_energy_eV_per_atom": -0.598, "energy_above_hull_meV_per_atom": 39, "cohesive_energy_eV_per_atom": 4.66, "band_gap_eV": 0.0, "states_at_fermi_level_per_eV_per_atom": 0.48, "unenhanced_sommerfeld_coefficient_mJ_per_K2_per_mol_of_atoms": 1.13, "density_g_per_cm3": 5.15, "volume_Å3_per_atom": 15.22, "magnetic_order": "none", "dimensions_of_bonding": 3, "is_polar": false, "nearest_neighbours_Å": {"Ni–Si": 2.31, "Ni–Ge": 2.36, "Ca–Ni": 3.04}, "neighbours": {"Ca": "8 Ni (4 at 3.04 and 4 at 3.10 Å), 6 Si (4 at 3.07 and 2 at 3.13 Å) and 2 Ge at 3.13 Å [1 more Si at 3.55 Å]", "Ni1 and Ni2": "4 Si at 2.31 Å, 4 Ni at 2.82 Å and 4 Ca at 3.10 Å", "Ni3": "3 Si (1 at 2.35 and 2 at 2.36 Å), 2 Ge at 2.36 Å and 4 Ca at 3.04 Å", "Ge": "4 Ni at 2.36 Å, 4 Si at 2.82 Å and 4 Ca at 3.13 Å [distorted cuboctahedron]", "Si1": "4 Ni at 2.36 Å, 4 Ge at 2.82 Å and 4 Ca at 3.13 Å [distorted cuboctahedron]", "Si2": "5 Ni (4 at 2.31 and 1 at 2.35 Å) and 4 Ca at 3.07 Å [1 more Ca at 3.55 Å]"}, "shortest_distances_of_other_pairs_Å": {"Si–Si": 3.66, "Ca–Ca": 3.99, "Ge–Ge": 3.99}, "lowest_mixture_of_other_formulas": [{"formula": "CaNi2Si2", "space_group": "I4/mmm", "share_of_atoms": 0.5, "formation_energy_eV_per_atom": -0.653, "structure_is_from": "the Materials Project"}, {"formula": "Ni2Si", "space_group": "Pnma", "share_of_atoms": 0.3, "formation_energy_eV_per_atom": -0.529, "structure_is_from": "the Materials Project"}, {"formula": "CaGe", "space_group": "Cmcm", "share_of_atoms": 0.2, "formation_energy_eV_per_atom": -0.757, "structure_is_from": "the Materials Project"}], "energy_above_that_mixture_meV_per_atom": 39}, "notes_on_the_results": {"notes": ["The formation energy is relative to fcc Ca, ferromagnetic fcc Ni, diamond Ge and diamond Si.", "No lower state came from starting with parallel or opposed spins."]}, "run_times": {"relaxation_and_ground_state": ["The learned potential PET-OMat, first guess at the structure, which DFT may not use (10 atoms): 10 s on 4 vCPUs (Intel Xeon).", "r²SCAN single point, 9 runs: from 10 s (10 atoms, 200 k-points, light settings) to 51 s (20 atoms, 100 k-points, spin-polarised, light settings) on 4 vCPUs (AMD EPYC), summing to 3.0 min.", "r²SCAN single point, 2 runs (20 atoms, spin-polarised, light settings): 20 s (100 k-points) and 27 s (128 k-points) on 16 vCPUs (AMD EPYC).", "r²SCAN relaxation (10 atoms, 256 k-points, 5 steps): 26 s on 4 vCPUs (AMD EPYC).", "r²SCAN relaxation (10 atoms, 588 k-points, 4 steps): 11 s on 16 vCPUs (AMD EPYC).", "r²SCAN single point with band energies (10 atoms, 294 k-points, bands at 156 k-points): 12 s on 16 vCPUs (AMD EPYC).", "Together these used 33 vCPU-minutes."]}}